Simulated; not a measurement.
{"material": "K₀.₅Ag₀.₅TaO₃/CaZrO₃ on SrTiO₃(001)", "family": "junctions of perovskite oxides", "design": {"substrate": "SrTiO3", "face": "001", "first": "K0.5Ag0.5TaO3", "second": "CaZrO3"}, "junction": "K₀.₅Ag₀.₅TaO₃/CaZrO₃ on SrTiO₃(001)", "structure": "perovskite", "substrate": "SrTiO₃", "face": "(001)", "method": {"program": "dft", "version": "0.2.0 for most permittivities and relaxations of superlattices", "settings": "PAW at 520 eV. Each layer is relaxed in r²SCAN as a strained bulk crystal. Its band edges are those of a dielectric-dependent hybrid, which is PBE0 with its share of exact exchange set once to the inverse of the layer's electronic permittivity in r²SCAN. r²SCAN adds the shifts from a finer k-mesh and from spin–orbit coupling. The potentials at the atoms of an r²SCAN superlattice line up the two layers, whose middles are held while the interfaces relax, and the barriers are the mean of its two interfaces'."}, "check_against_measurements": {"summary": "The barrier for holes was compared with five measured junctions (Schafranek et al., 2011; Treske et al., 2015; Baniecki et al., 2017; Kim et al., 2019; Hoffmann et al., 2026), which are too few for a verdict. Two of the five are photoemission values that their authors think 0.3 and 0.4 eV too small, and two more junctions were left out since laboratories disagree. Its mean error was 0.58 eV in a value, more than the measured values' mean size of 0.34 eV, and 0.43 eV in a change between two junctions, which beats predicting no change (0.73 eV) only through one of the five. Two barriers calculated as 1.1 eV were measured as 0.16 and 0.30 eV, and one calculated as −0.54 eV as 0.15 eV. HSE06, which hadn't been chosen beforehand, did better on the same five, with 0.37 eV in a value and 0.16 eV in a change. The barrier for electrons did worse than predicting no change, with a mean error of 1.2 eV on six junctions, whose values were derived from valence offsets and gaps, or from tunnelling fits that their authors call underestimates (Kim et al., 2017 and 2019; Cho et al., 2021). Alloys and the gaps are unchecked.", "properties": {"barrier for holes": {"bar": "missed, with too few cases, an error in a change of 0.43 eV, against a bar of 0.35 and 0.73 for predicting no change, and an error in a value of 0.58 eV, against a bar of 0.17", "least_change_taken_as_resolved": "0.75 eV"}}, "failed": {"barrier for electrons": "an error in a change of 0.83 eV, against a bar of 0.13 and 0.27 for predicting no change"}}, "warnings": "An alloy is one small ordered cell, the interfaces are undoped, and the atoms don't vibrate. Whether a layer could be grown, or would relax its strain, separate or take another structure, is untested. Each bulk layer keeps a centre of inversion, so a ferroelectric is calculated unpolarised. The superlattice's free planes can polarise. In five junctions with a titanate, barring their moves in the plane changed the r²SCAN line-up by up to 0.05 eV. Relaxed in the DFT code's r²SCAN, eleven alloys' lattice constants lay from 0.1% below to 0.8% above the interpolated ones, so an alloy's strains can be out by that much. Two B cations in equal amounts are in rock-salt order, whose gap may be far from a random alloy's. The layers share an AO plane at one interface and a BO₂ plane at the other, and the barriers are the mean of the two. Those planes leave no charge even where the cations' valences differ, so any electron gas is left out.", "definitions": "The barrier for electrons is the second layer's conduction edge less the first's, and that for holes is the first's valence edge less the second's. Of the four methods, the last is the result, and the only one that the check against measurements speaks of. The substrate only sets the lattice in the plane. Strain is positive under tension, against a lattice that in an alloy is interpolated linearly between calculated ones.", "barriers_from_the_first_layer_into_the_second_eV": {"r²SCAN": {"electrons": 1.772, "holes": 0.357}, "HSE06": {"electrons": 1.851, "holes": 0.305}, "dielectric-dependent hybrid": {"electrons": 1.975, "holes": 0.605}, "that hybrid with spin–orbit coupling": {"electrons": 2.098, "holes": 0.635}}, "calculated_alignment": "straddling (type I)", "layers": [{"material": "K₀.₅Ag₀.₅TaO₃", "is_an_ordered_model_of_an_alloy": true, "strains_along_the_cell_vectors_in_the_plane_percent": [-1.32, -1.32], "principal_strains_in_the_plane_percent": [-1.32, -1.32], "strain_along_the_growth_percent": 0.89, "mean_bonds_A": {"Ta–O": 1.978}, "mean_B_O_B_angles_degrees": {"in the plane": 167.6, "across the plane": 170.4}, "electronic_permittivity_r2scan": 5.35, "share_of_exact_exchange": 0.187, "orbitals_of_the_edges_r2scan": {"valence": {"O 2p": 0.479, "Ag 4d": 0.52}, "conduction": {"O 2p": 0.009, "Ta 5d": 0.967, "Ag 4d": 0.023}}, "gap_eV": {"r²SCAN": 2.417, "HSE06": 3.485, "dielectric-dependent hybrid": 3.659, "that hybrid with spin–orbit coupling": 3.496}, "structure_before_relaxing_A": {"symbols": ["O", "O", "O", "O", "O", "O", "O", "O", "O", "O", "O", "O", "Ta", "Ta", "Ta", "Ta", "K", "Ag", "K", "Ag"], "cell": [[5.524, 0.0, 0.0], [0.0, 5.524, 0.0], [0.0, 0.0, 7.980465]], "positions": [[1.2429, 1.5191, -0.199506], [4.0049, 1.2429, 0.199506], [1.5191, 4.2811, -0.199506], [4.2811, 4.0049, 0.199506], [0.276208, 0.0, 1.995116], [2.485792, 2.762, 1.995116], [1.2429, 1.5191, 4.189738], [4.0049, 1.2429, 3.790727], [1.5191, 4.2811, 4.189738], [4.2811, 4.0049, 3.790727], [-0.276208, 0.0, 5.985349], [3.038208, 2.762, 5.985349], [0.0, 0.0, 0.0], [2.762, 2.762, 0.0], [0.0, 0.0, 3.990232], [2.762, 2.762, 3.990232], [2.762, 0.0, 1.995116], [0.0, 2.762, 1.995116], [2.762, 0.0, 5.985349], [0.0, 2.762, 5.985349]]}, "structure_after_relaxing_A": {"symbols": ["O", "O", "O", "O", "O", "O", "O", "O", "O", "O", "O", "O", "Ta", "Ta", "Ta", "Ta", "K", "Ag", "K", "Ag"], "cell": [[5.524, 0.0, 0.0], [0.0, 5.524, 0.0], [0.0, 0.0, 7.987172]], "positions": [[1.25953, 1.502472, 7.810759], [4.018122, 1.256121, 0.000107], [1.505878, 4.267879, 7.987065], [4.26447, 4.021528, 0.176414], [0.088741, 0.142979, 1.996793], [2.618862, 2.673316, 1.996793], [1.25953, 1.502472, 4.17], [4.018122, 1.256121, 3.993479], [1.505878, 4.267879, 3.993693], [4.26447, 4.021528, 3.817173], [5.435259, -0.142979, 5.990379], [2.905138, 2.850684, 5.990379], [0.0, 0.0, -0.0], [2.762, 2.762, -0.0], [0.0, 0.0, 3.993586], [2.762, 2.762, 3.993586], [2.783319, -0.021387, 1.996793], [0.015, 2.747021, 1.996793], [2.740681, 0.021387, 5.990379], [-0.015, 2.776979, 5.990379]]}}, {"material": "CaZrO₃", "is_an_ordered_model_of_an_alloy": false, "strains_along_the_cell_vectors_in_the_plane_percent": [-2.59, -2.59], "principal_strains_in_the_plane_percent": [-2.59, -2.59], "strain_along_the_growth_percent": 1.8, "mean_bonds_A": {"Zr–O": 2.082}, "mean_B_O_B_angles_degrees": {"in the plane": 143.2, "across the plane": 146.9}, "electronic_permittivity_r2scan": 4.27, "share_of_exact_exchange": 0.234, "orbitals_of_the_edges_r2scan": {"valence": {"O 2p": 0.987, "Zr 4p": 0.01}, "conduction": {"O 2p": 0.037, "Zr 4d": 0.962}}, "gap_eV": {"r²SCAN": 4.546, "HSE06": 5.642, "dielectric-dependent hybrid": 6.239, "that hybrid with spin–orbit coupling": 6.229}, "structure_before_relaxing_A": {"symbols": ["O", "O", "O", "O", "O", "O", "O", "O", "O", "O", "O", "O", "Zr", "Zr", "Zr", "Zr", "Ca", "Ca", "Ca", "Ca"], "cell": [[5.524, 0.0, 0.0], [0.0, 5.524, 0.0], [0.0, 0.0, 8.14738]], "positions": [[1.2429, 1.5191, -0.203685], [4.0049, 1.2429, 0.203685], [1.5191, 4.2811, -0.203685], [4.2811, 4.0049, 0.203685], [0.2762, 0.0, 2.036845], [2.4858, 2.762, 2.036845], [1.2429, 1.5191, 4.277374], [4.0049, 1.2429, 3.870005], [1.5191, 4.2811, 4.277374], [4.2811, 4.0049, 3.870005], [-0.2762, 0.0, 6.110535], [3.0382, 2.762, 6.110535], [0.0, 0.0, 0.0], [2.762, 2.762, 0.0], [0.0, 0.0, 4.07369], [2.762, 2.762, 4.07369], [2.762, 0.0, 2.036845], [0.0, 2.762, 2.036845], [2.762, 0.0, 6.110535], [0.0, 2.762, 6.110535]]}, "structure_after_relaxing_A": {"symbols": ["O", "O", "O", "O", "O", "O", "O", "O", "O", "O", "O", "O", "Zr", "Zr", "Zr", "Zr", "Ca", "Ca", "Ca", "Ca"], "cell": [[5.524, 0.0, 0.0], [0.0, 5.524, 0.0], [0.0, 0.0, 8.164009]], "positions": [[1.05822, 1.699991, 7.699734], [3.82022, 1.062009, 0.464274], [1.70378, 4.461991, 7.699734], [4.46578, 3.824009, 0.464274], [0.56813, 0.210484, 2.041002], [2.19387, 2.972484, 2.041002], [1.05822, 1.699991, 4.546279], [3.82022, 1.062009, 3.61773], [1.70378, 4.461991, 4.546279], [4.46578, 3.824009, 3.61773], [4.95587, -0.210484, 6.123006], [3.33013, 2.551516, 6.123006], [0.0, 0.0, -0.0], [2.762, 2.762, -0.0], [0.0, 0.0, 4.082004], [2.762, 2.762, 4.082004], [2.823277, -0.2643, 2.041002], [-0.061277, 2.4977, 2.041002], [2.700723, 0.2643, 6.123006], [0.061277, 3.0263, 6.123006]]}}], "superlattice": {"thicknesses_A": {"CaZrO₃": 22.5, "K₀.₅Ag₀.₅TaO₃": 26.0}, "atoms_held": [1, 3, 6, 8, 11, 14, 17, 20, 23, 26, 29, 31, 34, 36, 39, 42, 45, 48, 51, 53, 56, 59, 63, 66, 70, 73, 76, 79, 82, 85, 89, 92, 95, 98, 102, 105, 108, 111, 115, 118], "structure_before_relaxing_A": {"symbols": ["O", "O", "O", "O", "O", "O", "O", "O", "O", "O", "O", "O", "O", "O", "O", "O", "O", "O", "O", "O", "O", "O", "O", "O", "O", "O", "O", "O", "O", "O", "O", "O", "O", "Zr", "Zr", "Zr", "Zr", "Zr", "Zr", "Zr", "Zr", "Zr", "Zr", "Zr", "Ca", "Ca", "Ca", "Ca", "Ca", "Ca", "Ca", "Ca", "Ca", "Ca", "Ca", "O", "O", "O", "O", "O", "O", "O", "O", "O", "O", "O", "O", "O", "O", "O", "O", "O", "O", "O", "O", "O", "O", "O", "O", "O", "O", "O", "O", "O", "O", "O", "O", "O", "O", "O", "O", "O", "O", "O", "Ta", "Ta", "Ta", "Ta", "Ta", "Ta", "Ta", "Ta", "Ta", "Ta", "Ta", "Ta", "Ta", "K", "K", "K", "Ag", "Ag", "Ag", "K", "K", "K", "K", "Ag", "Ag", "Ag"], "cell": [[5.524, 0.0, 0.0], [0.0, 5.524, 0.0], [0.0, 0.0, 48.409334]], "positions": [[1.05822, 1.699991, 47.945059], [1.05822, 1.699991, 7.699734], [1.05822, 1.699991, 15.863743], [3.82022, 1.062009, 8.628283], [3.82022, 1.062009, 16.792292], [1.70378, 4.461991, 47.945059], [1.70378, 4.461991, 7.699734], [1.70378, 4.461991, 15.863743], [4.46578, 3.824009, 8.628283], [4.46578, 3.824009, 16.792292], [0.56813, 0.210484, 2.041002], [0.56813, 0.210484, 10.205011], [0.56813, 0.210484, 18.36902], [2.19387, 2.972484, 2.041002], [2.19387, 2.972484, 10.205011], [2.19387, 2.972484, 18.36902], [1.05822, 1.699991, 4.546279], [1.05822, 1.699991, 12.710288], [1.05822, 1.699991, 20.874297], [3.82022, 1.062009, 3.61773], [3.82022, 1.062009, 11.781739], [3.82022, 1.062009, 19.945748], [1.70378, 4.461991, 4.546279], [1.70378, 4.461991, 12.710288], [1.70378, 4.461991, 20.874297], [4.46578, 3.824009, 3.61773], [4.46578, 3.824009, 11.781739], [4.46578, 3.824009, 19.945748], [4.95587, 5.313516, 6.123006], [4.95587, 5.313516, 14.287015], [3.33013, 2.551516, 6.123006], [3.33013, 2.551516, 14.287015], [3.33013, 2.551516, 22.451024], [0.0, 0.0, 0.0], [0.0, 0.0, 8.164009], [0.0, 0.0, 16.328018], [2.762, 2.762, 8.164009], [2.762, 2.762, 16.328018], [0.0, 0.0, 4.082004], [0.0, 0.0, 12.246013], [0.0, 0.0, 20.410022], [2.762, 2.762, 4.082004], [2.762, 2.762, 12.246013], [2.762, 2.762, 20.410022], [2.823277, 5.2597, 2.041002], [2.823277, 5.2597, 10.205011], [2.823277, 5.2597, 18.36902], [5.462723, 2.4977, 2.041002], [5.462723, 2.4977, 10.205011], [5.462723, 2.4977, 18.36902], [2.700723, 0.2643, 6.123006], [2.700723, 0.2643, 14.287015], [0.061277, 3.0263, 6.123006], [0.061277, 3.0263, 14.287015], [0.061277, 3.0263, 22.451024], [1.25953, 1.502472, 24.271405], [1.25953, 1.502472, 32.258577], [1.25953, 1.502472, 40.245749], [4.018122, 1.256121, 24.447925], [4.018122, 1.256121, 32.435097], [4.018122, 1.256121, 40.422269], [4.018122, 1.256121, 0.000107], [1.505878, 4.267879, 24.447711], [1.505878, 4.267879, 32.434883], [1.505878, 4.267879, 40.422055], [4.26447, 4.021528, 24.624232], [4.26447, 4.021528, 32.611404], [4.26447, 4.021528, 40.598576], [4.26447, 4.021528, 0.176414], [0.088741, 0.142979, 26.444611], [0.088741, 0.142979, 34.431783], [0.088741, 0.142979, 42.418955], [2.618862, 2.673316, 26.444611], [2.618862, 2.673316, 34.431783], [2.618862, 2.673316, 42.418955], [1.25953, 1.502472, 28.617818], [1.25953, 1.502472, 36.60499], [1.25953, 1.502472, 44.592162], [4.018122, 1.256121, 28.441297], [4.018122, 1.256121, 36.428469], [4.018122, 1.256121, 44.415641], [1.505878, 4.267879, 28.441511], [1.505878, 4.267879, 36.428683], [1.505878, 4.267879, 44.415855], [4.26447, 4.021528, 28.264991], [4.26447, 4.021528, 36.252163], [4.26447, 4.021528, 44.239335], [5.435259, 5.381021, 22.451025], [5.435259, 5.381021, 30.438197], [5.435259, 5.381021, 38.425369], [5.435259, 5.381021, 46.412541], [2.905138, 2.850684, 30.438197], [2.905138, 2.850684, 38.425369], [2.905138, 2.850684, 46.412541], [0.0, 0.0, 24.447818], [0.0, 0.0, 32.43499], [0.0, 0.0, 40.422162], [2.762, 2.762, 24.447818], [2.762, 2.762, 32.43499], [2.762, 2.762, 40.422162], [2.762, 2.762, -0.0], [0.0, 0.0, 28.441404], [0.0, 0.0, 36.428576], [0.0, 0.0, 44.415748], [2.762, 2.762, 28.441404], [2.762, 2.762, 36.428576], [2.762, 2.762, 44.415748], [2.783319, 5.502613, 26.444611], [2.783319, 5.502613, 34.431783], [2.783319, 5.502613, 42.418955], [0.015, 2.747021, 26.444611], [0.015, 2.747021, 34.431783], [0.015, 2.747021, 42.418955], [2.740681, 0.021387, 22.451025], [2.740681, 0.021387, 30.438197], [2.740681, 0.021387, 38.425369], [2.740681, 0.021387, 46.412541], [5.509, 2.776979, 30.438197], [5.509, 2.776979, 38.425369], [5.509, 2.776979, 46.412541]]}, "structure_after_relaxing_A": {"symbols": ["O", "O", "O", "O", "O", "O", "O", "O", "O", "O", "O", "O", "O", "O", "O", "O", "O", "O", "O", "O", "O", "O", "O", "O", "O", "O", "O", "O", "O", "O", "O", "O", "O", "Zr", "Zr", "Zr", "Zr", "Zr", "Zr", "Zr", "Zr", "Zr", "Zr", "Zr", "Ca", "Ca", "Ca", "Ca", "Ca", "Ca", "Ca", "Ca", "Ca", "Ca", "Ca", "O", "O", "O", "O", "O", "O", "O", "O", "O", "O", "O", "O", "O", "O", "O", "O", "O", "O", "O", "O", "O", "O", "O", "O", "O", "O", "O", "O", "O", "O", "O", "O", "O", "O", "O", "O", "O", "O", "O", "Ta", "Ta", "Ta", "Ta", "Ta", "Ta", "Ta", "Ta", "Ta", "Ta", "Ta", "Ta", "Ta", "K", "K", "K", "Ag", "Ag", "Ag", "K", "K", "K", "K", "Ag", "Ag", "Ag"], "cell": [[5.524, 0.0, 0.0], [0.0, 5.524, 0.0], [0.0, 0.0, 48.409334]], "positions": [[1.060891, 1.795539, 48.200126], [1.05822, 1.699991, 7.699734], [1.05755, 1.689389, 15.832842], [3.82022, 1.062009, 8.628283], [3.780511, 1.034716, 16.741106], [1.734235, 4.477597, 48.403806], [1.70378, 4.461991, 7.699734], [1.681197, 4.450497, 15.861428], [4.46578, 3.824009, 8.628283], [4.456498, 3.823344, 16.820935], [0.474394, 0.233321, 2.064332], [0.56813, 0.210484, 10.205011], [0.52782, 0.258596, 18.342105], [2.265647, 2.875433, 2.021113], [2.19387, 2.972484, 10.205011], [2.211306, 2.906404, 18.344253], [1.054858, 1.688178, 4.555271], [1.05822, 1.699991, 12.710288], [0.957224, 1.804622, 20.862635], [3.758059, 1.008477, 3.674194], [3.82022, 1.062009, 11.781739], [3.861156, 1.124309, 19.904155], [1.688514, 4.448714, 4.50655], [1.70378, 4.461991, 12.710288], [1.757702, 4.53045, 20.464855], [4.485066, 3.785702, 3.63173], [4.46578, 3.824009, 11.781739], [4.462834, 3.838117, 20.132774], [4.94602, 5.305075, 6.130533], [4.95587, 5.313516, 14.287015], [3.329732, 2.552602, 6.122467], [3.33013, 2.551516, 14.287015], [3.11146, 2.830049, 22.536787], [0.000219, -0.014541, 0.022349], [0.0, 0.0, 8.164009], [-0.020354, 0.013951, 16.313029], [2.762, 2.762, 8.164009], [2.757903, 2.759113, 16.312299], [-0.032967, 0.006854, 4.099301], [0.0, 0.0, 12.246013], [0.039673, 0.014207, 20.356527], [2.773348, 2.755132, 4.100748], [2.762, 2.762, 12.246013], [2.696243, 2.742919, 20.365929], [2.763019, 5.288895, 2.02472], [2.823277, 5.2597, 10.205011], [2.782699, 5.265738, 18.372889], [5.475435, 2.539659, 1.990892], [5.462723, 2.4977, 10.205011], [5.431804, 2.539958, 18.432367], [2.686511, 0.259852, 6.104608], [2.700723, 0.2643, 14.287015], [0.06335, 3.02525, 6.123759], [0.061277, 3.0263, 14.287015], [-0.061195, 2.9515, 22.50763], [1.218679, 1.576361, 24.196175], [1.25953, 1.502472, 32.258577], [1.26192, 1.507816, 40.233001], [4.006422, 1.220305, 24.511199], [4.018122, 1.256121, 32.435097], [4.02011, 1.26137, 40.42566], [3.837219, 1.227884, 0.42013], [1.55823, 4.292961, 24.38792], [1.505878, 4.267879, 32.434883], [1.510174, 4.271004, 40.413875], [4.375829, 3.940974, 24.693881], [4.26447, 4.021528, 32.611404], [4.264529, 4.025476, 40.601283], [4.301512, 3.934142, 0.491456], [0.149204, 0.15242, 26.46916], [0.088741, 0.142979, 34.431783], [0.115306, 0.15074, 42.4055], [2.592715, 2.671937, 26.46438], [2.618862, 2.673316, 34.431783], [2.601775, 2.680735, 42.422208], [1.273048, 1.501074, 28.65589], [1.25953, 1.502472, 36.60499], [1.281929, 1.514561, 44.609819], [4.032837, 1.259281, 28.441172], [4.018122, 1.256121, 36.428469], [4.034759, 1.275188, 44.379386], [1.516831, 4.266449, 28.469099], [1.505878, 4.267879, 36.428683], [1.529754, 4.278583, 44.442972], [4.269989, 4.027846, 28.264689], [4.26447, 4.021528, 36.252163], [4.274229, 4.031032, 44.190312], [5.361277, 5.313695, 22.544237], [5.433299, 5.376241, 30.444813], [5.435259, 5.381021, 38.425369], [5.375117, 5.365046, 46.359785], [2.924046, 2.852187, 30.444446], [2.905138, 2.850684, 38.425369], [3.013025, 2.838179, 46.452558], [0.003995, 0.047608, 24.46623], [0.0, 0.0, 32.43499], [0.005265, 0.002397, 40.426875], [2.783809, 2.79812, 24.46567], [2.762, 2.762, 32.43499], [2.763706, 2.764167, 40.418294], [2.706892, 2.783909, 0.018769], [0.015585, -0.001282, 28.457019], [0.0, 0.0, 36.428576], [0.010442, 0.013245, 44.419301], [2.772509, 2.759302, 28.457233], [2.762, 2.762, 36.428576], [2.779938, 2.777732, 44.402857], [2.80202, 5.491798, 26.476403], [2.783319, 5.502613, 34.431783], [2.79068, 5.507814, 42.412799], [0.043771, 2.747096, 26.511043], [0.015, 2.747021, 34.431783], [0.023124, 2.747927, 42.40985], [2.751559, 0.107438, 22.433981], [2.749388, 0.021171, 30.449271], [2.740681, 0.021387, 38.425369], [2.746858, 0.082384, 46.388431], [5.514282, 2.778172, 30.455573], [5.509, 2.776979, 38.425369], [5.489535, 2.824526, 46.387236]]}}, "run_times": ["r²SCAN relaxation of a strained layer in the DFT code, 4 runs (20 atoms): 43 to 101 s each on 16 vCPUs (AMD EPYC).", "r²SCAN bands and permittivity of a strained layer in the DFT code, 2 runs (20 atoms): 83 to 114 s each on 16 vCPUs (AMD EPYC, Intel Xeon).", "r²SCAN, HSE06, dielectric-dependent hybrid and spin–orbit levels of a strained layer in the DFT code, 2 runs (20 atoms): 95 to 105 s each on 16 vCPUs (AMD EPYC).", "r²SCAN relaxation of the superlattice (120 atoms): 202 s on 16 vCPUs (AMD EPYC)."]}